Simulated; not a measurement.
{"formula": "Nb2MoSe6", "space_group": "C2/m", "property": "electric field gradients and quadrupole couplings", "method": {"name": "r²SCAN+rVV10", "program": "dft", "known_error": "In our tests on 74 crystals, 83 quadrupole couplings of various elements lay typically 10% from the measured ones, and within 25% four times in five, though small ones can be far off."}, "notes": ["The gradients are for atoms at rest. Vzz is the tensor's principal value of largest size. A coupling is the size of eQVzz/h, for the isotope's tabulated quadrupole moment Q (Stone, IAEA, INDC(NDS)-0833, 2021). A site's number counts its element's sites in the structure's order."], "caution": "Some of these results are doubtful; see the notes after them.", "structure": {"cell": {"a": 16.425, "b": 3.445, "c": 7.511, "beta": 111.13}, "sites": [["Nb", "4i", 0.353, 0, 0.7083], ["Mo", "2a", 0, 0, 0], ["Se", "4i", 0.1679, 0, 0.0633], ["Se", "4i", 0.1728, 0, 0.5691], ["Se", "4i", 0.4901, 0, 0.2492]], "relaxed_in": "r²SCAN+rVV10", "starting_structure": "a calculated one from the Alexandria database"}, "values": {"sites": {"Nb": {"Vzz_1e21_V_per_m2": -7.25, "asymmetry": 0.02, "Vzz_axis": "at 43° to its shortest bond (to Se)", "isotope": "93Nb", "quadrupole_coupling_size_MHz": 56.1, "highest_NQR_line_MHz": 9.35}, "Mo": {"Vzz_1e21_V_per_m2": -10.3, "asymmetry": 0.48, "isotope": "95Mo", "quadrupole_coupling_size_MHz": 5.47, "highest_NQR_line_MHz": 1.58}, "Se1": {"Vzz_1e21_V_per_m2": 13.5, "asymmetry": 0.53}, "Se2": {"Vzz_1e21_V_per_m2": 6.63, "asymmetry": 0.52}, "Se3": {"Vzz_1e21_V_per_m2": -16.1, "asymmetry": 0.14}}}, "ground_state": {"method": "r²SCAN+rVV10", "program": "dft", "energy_above_hull_meV_per_atom": 76, "magnetic_order": "none"}, "notes_on_the_results": {"notes": ["By Löwdin's projections, Nb's d orbitals hold 4.06 electrons, and dxy + dx²−y² − (dxz + dyz)/2 − dz² is −0.15, with z along the axis of Vzz. These counts move charge from anions to cations, so they compare only between sites with like neighbours, and to about 0.03 electron. A positive imbalance makes Vzz more positive, but uneven p orbitals, which aren't counted, often outweigh it.", "At Mo, Se1, Se2 and Se3, a coarser mesh of k-points may change the gradient by up to a quarter, or by 0.04 × 10²¹ V/m² where it is small."]}, "run_times": {"this_property": ["r²SCAN+rVV10 single point with electric field gradients, 2 runs (9 atoms): 23 s (1,080 k-points) and 31 s (2,112 k-points) on 16 vCPUs (AMD EPYC).", "r²SCAN+rVV10 single point (9 atoms, 450 k-points): 18 s on 16 vCPUs (AMD EPYC).", "Together these used 19 vCPU-minutes."]}}